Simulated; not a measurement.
{"formula": "Ba3NpP2N6", "space_group": "P-3m1", "property": "altermagnetism and spin splitting", "method": {"name": "r²SCAN", "program": "dft", "known_error": "Its classing of a given order agreed with a second analysis for all 137 antiferromagnets in our tests, so it is as sure as the calculated order and structure."}, "notes": ["These values belong to the calculated collinear order, which may well not be the real one, and another order would have others.", "The values leave out spin–orbit coupling.", "The remaining notes are on the crystal's structure and ground state.", "A partly filled 5f shell has several states in r²SCAN, and a calculation can end in one that is up to 0.1 eV per atom above the lowest, with another gap and another ranking of the magnetic orders.", "The moments on neptunium are the spins alone, without the orbital moment, which opposes the spin and is usually as large or larger. The real moments on neptunium, and their order, may be quite different, or they may vanish.", "r²SCAN puts the filled 5f levels of neptunium too high and the empty ones too low, so the real gap may be much wider than r²SCAN's.", "With spin–orbit coupling a gap in r²SCAN is usually too narrow, so it needn't be nearer the real one than the gap without.", "r²SCAN can choose the wrong magnetic order, or give one to a crystal that really has none."], "structure": {"cell": {"a": 5.847, "c": 7.091}, "sites": [["Ba", "1a", 0, 0, 0], ["Ba", "2d", "1/3", "2/3", 0.3203], ["Np", "1b", 0, 0, 0.5], ["P", "2d", "1/3", "2/3", 0.7681], ["N", "6i", 0.1781, 0.8219, 0.6824]], "relaxed_in": "r²SCAN", "starting_structure": "a calculated one from the Alexandria database"}, "values": {"is_altermagnet": false, "largest_spin_moment_within_a_sphere_μB": 1.47}, "ground_state": {"method": "r²SCAN", "program": "dft", "energy_above_hull_meV_per_atom": 86, "magnetic_order": "antiferromagnetic"}, "notes_on_the_results": {"notes": ["In the calculated order, spins are opposed in 2/3 of the Np–Np pairs at 5.85 Å and in all at 7.09 Å. The real crystal's pattern can be another.", "It isn't an altermagnet, since a translation takes one spin's atoms to the other's, which makes the two spins' bands the same at every k-point. None of the orders that were searched is one."]}}